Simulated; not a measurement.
{"formula": "BaMg3Ir", "space_group": "Pm-3m", "property": "relaxed structure and formation energy", "method": {"name": "r²SCAN", "program": "dft", "known_error": "On alloys and other crystals with few anions or none in our tests, it missed measured formation enthalpies by 0.05 eV per atom and volumes by 1.5% on average. Its competing phases and elements may have used any of our builds. Put on one zero, their energies agreed within 0.13 meV per atom in nine of ten, but about one magnetic run in fifty ended in another state."}, "notes": ["A learned potential took the relaxation's first steps, and DFT finished it. No distortion of lower symmetry was looked for, except any that an order of spins or orbitals brings, so the crystal may be unstable against one.", "The values with spin–orbit coupling rest on a further run, with no atom moved. All the others leave it out.", "The hull is built from a list of measured and predicted phases of these elements, in the same method. Most of those were relaxed by a learned potential and then loosely by DFT, which in a few left the potential's cell as it was.", "In our tests the cohesive energies of 22 transition metals missed by 0.4 eV per atom on average, and a compound carries its elements' errors in proportion.", "The states at the Fermi level are averaged over about 0.1 eV.", "The formation energy is relative to bcc Ba, hcp Mg and fcc Ir.", "Our list of phases has no other structure of this formula, so none was compared."], "values": {"formation_energy_eV_per_atom": -0.268, "energy_above_hull_meV_per_atom": 20, "cohesive_energy_eV_per_atom": 3.13, "band_gap_eV": 0.0, "states_at_fermi_level_per_eV_per_atom": 0.55, "unenhanced_sommerfeld_coefficient_mJ_per_K2_per_mol_of_atoms": 1.29, "density_g_per_cm3": 4.95, "volume_Å3_per_atom": 27.02, "magnetic_order": "none", "formation_energy_with_spin_orbit_eV_per_atom": -0.258, "band_gap_with_spin_orbit_eV": 0.0, "states_at_fermi_level_with_spin_orbit_per_eV_per_atom": 0.53, "dimensions_of_bonding": 3, "is_polar": false, "nearest_neighbours_Å": {"Mg–Ir": 2.57, "Ba–Mg": 3.63}, "neighbours": {"Ba": "12 Mg at 3.63 Å [cuboctahedron]", "Mg": "2 Ir at 2.57 Å (180° apart), 4 Ba at 3.63 Å and 8 Mg at 3.63 Å", "Ir": "6 Mg at 2.57 Å [octahedron]"}, "lowest_mixture_of_other_formulas": [{"formula": "Mg3Ir", "space_group": "P6_3cm", "share_of_atoms": 0.693, "formation_energy_eV_per_atom": -0.35, "structure_is_from": "the Materials Project"}, {"formula": "Ba6Ir", "space_group": "Pnma", "share_of_atoms": 0.187, "formation_energy_eV_per_atom": -0.181, "structure_is_from": "Alexandria"}, {"formula": "BaMg2", "space_group": "P6_3/mmc", "share_of_atoms": 0.12, "formation_energy_eV_per_atom": -0.097, "structure_is_from": "the Materials Project"}], "energy_above_that_mixture_meV_per_atom": 20}, "structure": {"cell": {"a": 5.131}, "sites": [["Ba", "1a", 0, 0, 0], ["Mg", "3c", 0, 0.5, 0.5], ["Ir", "1b", 0.5, 0.5, 0.5]], "relaxed_in": "r²SCAN", "before_relaxation": {"source": "a calculated one from the Alexandria database", "space_group": "Pm-3m", "cell": {"a": 5.158}, "sites": [["Ba", "1a", 0, 0, 0], ["Mg", "3c", 0, 0.5, 0.5], ["Ir", "1b", 0.5, 0.5, 0.5]]}}, "notes_on_the_results": {"notes": ["No moments survive from a start with parallel spins."]}, "run_times": {"relaxation_and_ground_state": ["The learned potential PET-MAD, first guess at the structure, which DFT may not use (5 atoms): 10 s on 4 vCPUs (AMD EPYC).", "r²SCAN single point, 4 runs (5 atoms): from 6 s (256 k-points, light settings) to 9 s (686 k-points) on 4 vCPUs (AMD EPYC), summing to 31 s.", "r²SCAN relaxation (5 atoms, 250 k-points, 4 steps): 11 s on 4 vCPUs (AMD EPYC).", "r²SCAN single point with band energies (5 atoms, 500 k-points, bands at 78 k-points): 14 s on 4 vCPUs (AMD EPYC).", "r²SCAN single point with density of states (5 atoms, 128 k-points, 1,024-point k-mesh for the density of states): 11 s on 4 vCPUs (AMD EPYC).", "r²SCAN+SOC single point with density of states (5 atoms, 128 k-points, 1,024-point k-mesh for the density of states): 8 s on 16 vCPUs (AMD EPYC).", "Together these used 7.3 vCPU-minutes."]}}